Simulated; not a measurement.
{"formula": "InTi2Br8", "space_group": "C2/m", "property": "magnetic ground state among collinear orders", "method": {"name": "r²SCAN+U+rVV10 (U = 1.4 eV on Ti)", "program": "dft", "known_error": "On oxides and halides with a U in our tests, it told rightly whether a magnet has a net moment or is an antiferromagnet in 158 of 184, missed measured ordered moments by 0.3 μB on average, and gave an order to 10 of 11 that really have none. Its competing phases and elements may have used any of our builds. Put on one zero, their energies agreed within 0.13 meV per atom in nine of ten, but about one magnetic run in fifty ended in another state."}, "notes": ["The moments are spins alone, and a site's is that within a sphere whose radius is about 0.4 of its atom's shortest bond.", "A label such as Br3 counts that element's sites, in the structure's order.", "In our tests on five chlorides and bromides, the gap in r²SCAN with a U was up to 1.5 eV too narrow.", "A U can give moments to a compound with one d electron that really has none, as it does the metal SrVO₃, and VO₂, whose ions really pair."], "caution": "Some of these results are doubtful; see the notes after them.", "values": {"magnetic_order": "antiferromagnetic", "kind_of_order_is_decided_in_this_method": true, "net_moment_μB_per_formula_unit": 0.0, "site_moments_μB": {"In": [0.19, -0.19], "Ti": [0.73, -0.73], "Br3": [0.06, -0.06]}, "list_of_orders": [{"order": "the ground state's order (spins opposed in none of the Ti–Ti pairs at 4.72 Å, all at 5.58 Å and all at 6.48 Å)", "energy_meV_per_magnetic_atom": -5.5}, {"order": "spins opposed in half of the Ti–Ti pairs at 4.72 Å, all at 5.58 Å and half at 6.48 Å", "energy_meV_per_magnetic_atom": -4.2}, {"order": "spins opposed in all of the Ti–Ti pairs at 4.72 Å, all at 5.58 Å and none at 6.48 Å", "energy_meV_per_magnetic_atom": -2.6}, {"order": "spins opposed in all of the Ti–Ti pairs at 4.72 Å, none at 5.58 Å and all at 6.48 Å", "energy_meV_per_magnetic_atom": -2.6}, {"order": "parallel spins", "energy_meV_per_magnetic_atom": 0}]}, "structure": {"cell": {"a": 14.006, "b": 7.996, "c": 6.843, "beta": 96.22}, "sites": [["In", "2a", 0, 0, 0], ["Ti", "4i", 0.1961, 0, 0.6296], ["Br", "4i", 0.1823, 0, 0.275], ["Br", "4i", 0.3571, 0, 0.7749], ["Br", "8j", 0.1004, 0.224, 0.7538]], "relaxed_in": "r²SCAN+U+rVV10 (U = 1.4 eV on Ti)", "starting_structure": "a calculated one from the Alexandria database"}, "ground_state": {"method": "r²SCAN+U+rVV10", "program": "dft", "energy_above_hull_meV_per_atom": 176}, "notes_on_the_results": {"notes": ["By their coarse meshes of k-points, the list's energies can be several meV off.", "The crystal's relaxation moved far from the starting structure.", "Spins are parallel out to 4.69 Å, and opposed in all of the Ti–Ti pairs at 5.59 Å and in all at 6.50 Å.", "This is the lowest state found from 18 collinear starts. The list's distances and energies, per Ti, are from rougher runs with fewer k-points, on the structure relaxed from parallel spins. With the two compared states relaxed and with the full k-points, this state lies 5.9 meV per Ti below parallel spins. The list leaves out further states, from −1.5 up.", "The electrons with a U may settle in several states, and this is the lowest that a search found in this cell."]}}